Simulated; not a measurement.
{"formula": "Na3Pa2NbN6", "space_group": "C2/m", "property": "effective masses", "method": {"name": "r²SCAN without spin–orbit coupling or phonons, as the bare bands' conductivity masses, averaged over each edge's carriers at 300 K", "program": "The DFT code and BoltzTraP2 26.3.1", "known_error": "We have no test on f bands, whose masses depend strongly on the functional."}, "notes": ["A carrier's mass is the harmonic mean over directions.", "The distance to the next band is the least at one k-point, among the states within 0.1 eV of the edge.", "In reality an actinide's 5f bands are much changed by spin–orbit coupling and by correlation, which are left out, so the figures for any edge that is made of them are only a rough guide.", "Coordinates of k are in the reciprocal axes of the conventional cell.", "The remaining notes are on the crystal's structure and ground state.", "Few compounds of Pa have been made, so a missing competing phase is likelier than usual.", "The gap in r²SCAN is typically 20 to 30% too narrow, by our tests.", "With spin–orbit coupling a gap in r²SCAN is usually too narrow, so it needn't be nearer the real one than the gap without."], "values": {"electron_mass_mₑ": 1.1, "electron_masses_by_direction_mₑ": {"at 6° from the normal to the bc plane": 0.74, "along b": 0.79, "at 6° from c": 7.0}, "electron_density_of_states_mass_mₑ": 1.5, "effective_density_of_conduction_states_at_300_K_per_cm3": 4.7e+19, "conduction_bottom_at": "Γ", "distance_to_the_next_conduction_band_eV": 0.68, "hole_mass_mₑ": 1.5, "hole_masses_by_direction_mₑ": {"along a": 0.91, "along b": 1.3, "normal to the ab plane": 5.3}, "hole_density_of_states_mass_mₑ": 3.7, "effective_density_of_valence_states_at_300_K_per_cm3": 1.8e+20, "valence_top_at": "zone-boundary point k = (0.5, 0.5, 0)", "distance_to_the_next_valence_band_eV": 0.04}, "structure": {"cell": {"a": 5.915, "b": 10.262, "c": 5.969, "beta": 108.95}, "sites": [["Na", "2a", 0, 0, 0], ["Na", "4g", 0, 0.3435, 0], ["Pa", "4h", 0, 0.1669, 0.5], ["Nb", "2d", 0, 0.5, 0.5], ["N", "4i", 0.2444, 0, 0.6877], ["N", "8j", 0.22, 0.3419, 0.6886]], "relaxed_in": "r²SCAN", "starting_structure": "a calculated one from the Alexandria database"}, "ground_state": {"method": "r²SCAN", "program": "dft", "energy_above_hull_meV_per_atom": 29, "magnetic_order": "none"}, "run_times": {"this_property": ["r²SCAN single point with band energies, 5 runs (12 atoms, 4×4×4 k-mesh): from 10 s (bands at 94 k-points) to 25 s (bands at 320 k-points) on 16 vCPUs (Intel Xeon), summing to 84 s.", "BoltzTraP2, band interpolation and Boltzmann transport (12 atoms, 5 bands, 623 irreducible k-points): 8 s on 4 vCPUs (AMD EPYC).", "Together these used 23 vCPU-minutes."]}}